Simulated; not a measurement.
{"formula": "Mo3Se4", "space_group": "R-3", "property": "lattice thermal conductivity", "of": {"temperature_K": 300}, "method": {"name": "the phonons' Boltzmann equation with three-phonon, four-phonon and isotope scattering but none by electrons, and wave-like tunnelling between branches, on forces from r²SCAN", "program": "The DFT code, phono3py 4.13 and FourPhonon 1.3, with our own scripts for the force constants", "known_error": "In our test on six metals, against the lattice's part in published calculations that have the electrons' scattering, three came within 15% and three were about 2 to 4 times too high, and four carbides and nitrides that we checked for their high values were 4 to 9 times too high."}, "notes": ["The conductivity is a mean over directions, for the perfect lattice as it is at 0 K, whether or not that survives to this temperature.", "The force constants were fitted to the forces in 100 randomly displaced supercells, without the long-range forces of Born charges, which need a gap.", "In r²SCAN the crystal has no gap, or one of under 0.1 eV. Heat that electrons carry, which is most of a good metal's, is left out, and so is their scattering of phonons. In our test, InAs, InSb and black phosphorus, whose calculated gaps are under 0.1 eV, came within 13% of their measured conductivities. Cu, TiC and θ-TaN came within 15% of the lattice's part in published calculations that have that scattering, but W was 4 times as high. Al was about 2 to 3.5 times as high as published even without it. TiN, HfN, TaC and NbC, which were checked for their high values, were 4 to 9 times as high as published lattice parts.", "The strongest bonds set the cubic forces' share, which says little of a loosely held atom.", "The carriers' medians are weighted by the heat that each mode carries, and that of the free path needn't be the product of the other two. These medians follow whichever modes still carry the heat, so more scattering can raise them.", "Branches are counted from the lowest at each wavevector.", "The phonons' mesh has 735 wavevectors, and a listed mode's share of the heat is that of all its equivalent wavevectors together. The modes nearest Γ also stand for the longer waves that the mesh misses, so their shares, and those of the lowest frequencies, depend on the mesh.", "Tunnelling between branches is in the conductivity, and is left out of the shares of the heat and of the medians. Tunnelling isn't calculated again for any figure in grains, with one isotope or without four-phonon scattering.", "The grains' walls are taken to scatter every phonon.", "The heat capacity and the diffusivity too are the vibrations' alone.", "The supercells' electrons are smeared by 0.2 eV, which weakens any anomaly that comes from the Fermi surface.", "Wavevectors q are in the reciprocal axes of the conventional cell."], "caution": "The crystal's structure or ground state is in some doubt; see the notes after the results.", "values": {"conductivity_W_per_m_K": 3.6, "conductivity_by_axis_W_per_m_K": {"a": 3.5, "b": 3.5, "c": 3.9}, "isotopically_pure_conductivity_W_per_m_K": 3.6, "conductivity_in_100_nm_grains_W_per_m_K": 2.1, "lattice_thermal_diffusivity_mm2_per_s": 2.1, "isochoric_heat_capacity_MJ_per_m3_K": 1.75, "heat_carriers": {"median_free_path_nm": 56, "median_speed_km_per_s": 2.3, "median_lifetime_ps": 24, "percent_of_heat_capacity_that_carries_half_the_heat": 0.83}, "frequency_below_which_heat_is_carried_cm-1": {"50%": 30, "90%": 61}, "percent_of_heat_by_frequency_cm-1": {"0 to 10": 5, "10 to 20": 24, "20 to 30": 19, "30 to 40": 19, "40 to 50": 15, "50 to 60": 7, "60 to 70": 3, "70 to 80": 2, "80 to 90": 1, "over 90": 4}, "percent_of_heat_by_branch": {"1": 37, "2": 34, "3": 21, "4": 1, "5": 1, "6": 1, "7 to 42": 4}, "modes_that_carry_the_most_heat": [{"branch": 2, "at": "q = (1/7, 0, 0)", "equivalent_wavevectors": 6, "frequency_cm-1": 12, "speed_km_per_s": 3.1, "lifetime_ps": 120, "percent_of_heat": 6.5}, {"branch": 1, "at": "q = (1/7, 0, 0)", "equivalent_wavevectors": 6, "frequency_cm-1": 10, "speed_km_per_s": 2.7, "lifetime_ps": 130, "percent_of_heat": 5.1}, {"branch": 3, "at": "q = (1/7, 0, 0)", "equivalent_wavevectors": 6, "frequency_cm-1": 18, "speed_km_per_s": 3.5, "lifetime_ps": 53, "percent_of_heat": 3.5}, {"branch": 2, "at": "q = (1/7, 0, 1/5)", "equivalent_wavevectors": 6, "frequency_cm-1": 14, "speed_km_per_s": 2.1, "lifetime_ps": 120, "percent_of_heat": 2.7}, {"branch": 1, "at": "q = (0, 1/7, 1/5)", "equivalent_wavevectors": 6, "frequency_cm-1": 14, "speed_km_per_s": 2.0, "lifetime_ps": 110, "percent_of_heat": 2.2}, {"branch": 3, "at": "q = (0, 1/7, 1/5)", "equivalent_wavevectors": 6, "frequency_cm-1": 25, "speed_km_per_s": 3.3, "lifetime_ps": 37, "percent_of_heat": 2.0}, {"branch": 3, "at": "q = (0, 0, 1/5)", "equivalent_wavevectors": 2, "frequency_cm-1": 19, "speed_km_per_s": 3.1, "lifetime_ps": 91, "percent_of_heat": 1.9}, {"branch": 2, "at": "q = (0, 1/7, 1/5)", "equivalent_wavevectors": 6, "frequency_cm-1": 21, "speed_km_per_s": 2.8, "lifetime_ps": 40, "percent_of_heat": 1.6}], "heat_capacity_weighted_anharmonic_linewidth_percent_of_frequency": 1.8, "cubic_forces_at_classical_thermal_displacements_percent_of_harmonic": 19, "four_phonon_percent_of_heat_carrying_phonons_scattering": 2, "tunnelling_percent_of_conductivity": 4}, "structure": {"cell": {"a": 9.731, "c": 11.362}, "sites": [["Mo", "18f", 0.0148, 0.164, 0.3993], ["Se", "6c", 0, 0, 0.2208], ["Se", "18f", 0.0118, 0.3751, 0.25]], "relaxed_in": "r²SCAN", "starting_structure": "a measured one from the Crystallography Open Database"}, "ground_state": {"method": "r²SCAN", "program": "dft", "energy_above_hull_meV_per_atom": 38, "magnetic_order": "none"}, "notes_on_the_results": {"notes": ["The conductivity would be 2% higher without four-phonon scattering, and unchanged in the relaxation-time approximation.", "Our own correction for the longest sound waves, which phono3py's mesh samples poorly, gives 12% of the conductivity.", "A separate calculation of its harmonic spectrum, by frozen waves, found no imaginary mode at its own wavevectors.", "The remaining notes are on the crystal's structure and ground state.", "Its volume ends 5% larger than in the measured structure from which it began, which is beyond the usual error."]}, "run_times": {"this_property": ["Drawing of randomly displaced supercells: 2 s on 4 vCPUs (AMD EPYC).", "r²SCAN single point, 104 runs: from 21 s (42 atoms, 18 k-points) to 2.5 min (70 atoms, 36 k-points) on 16 vCPUs (AMD EPYC), summing to 90 min.", "phono3py and FourPhonon, phonon Boltzmann transport with three-phonon scattering and randomly sampled four-phonon processes, after a fit of force constants to given forces (14 atoms, 735 three-phonon q-points): 6.0 min on 16 vCPUs (AMD EPYC).", "Together these used 26 vCPU-hours."]}}